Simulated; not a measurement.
{"formula": "Si3N4", "space_group": "P31c", "property": "a calculation that gave no result", "of": {"calculation": "a search for hops in a learned potential", "settings": {"ion": "N", "by": "vacancy"}}, "method": {"name": "a search for hops in a learned potential, for the crystal as relaxed in r²SCAN", "program": "UPET 0.3.1, and the DFT code"}, "notes": ["The remaining notes are on the crystal's structure and ground state.", "The gap in r²SCAN is typically 20 to 30% too narrow, by our tests."], "structure": {"cell": {"a": 7.752, "c": 5.619}, "sites": [["Si", "6c", 0.082, 0.5125, 0], ["Si", "6c", 0.0863, 0.8328, 0.2922], ["N", "2a", 0, 0, 0.2928], ["N", "2b", "1/3", "2/3", 0.9445], ["N", "6c", 0.0034, 0.6852, 0.0386], ["N", "6c", 0.0455, 0.3902, 0.2727]], "relaxed_in": "r²SCAN", "starting_structure": "a calculated one from the Materials Project"}, "ground_state": {"method": "r²SCAN", "program": "dft", "energy_above_hull_meV_per_atom": 0, "magnetic_order": "none"}, "notes_on_the_results": {"notes": ["No barrier is given for N by vacancies, since the search in the learned potential failed to reach the saddle of a hop that may decide the barrier, and a second search, in PET-OMat, gave no sound path either. So DFT had no sound path to calculate. The search ran in the learned potential PET-MAD, in a supercell of 84 atoms that repeats every 9.6 Å, with the crystal's lattice held. The vacancy and its saddles were then relaxed again in a cell of 168 atoms (13.4 Å), whose energies are given. The potential has no notion of charge. The vacancy is lowest at N2. It is 0.35 eV higher at N1, 0.42 eV higher at N3 and 0.67 eV higher at N4. Energies are counted from the vacancy's lowest form. The vacancy's lowest hops are one from N1 to N3, of 2.82 Å, with its saddle at 4.25 eV; one from N3 to N4, of 2.75 Å, at 4.38 eV; one from N4 to N4, of 2.88 Å, at 4.45 eV; one from N2 to N3, of 2.68 Å, at 4.46 eV; one from N3 to N4, of 2.80 Å, at 4.50 eV. Of 18 candidate hops, 9 were followed to a saddle. As the potential relaxes them, without DFT, the hops that it followed to a saddle cross the crystal along c at 4.45 eV, which is at best an upper limit. That figure doesn't count as a value. Halfway along, and roughly relaxed by the potential in the smaller cell, one hop whose saddle wasn't reached lies at 4.86 eV. The search broke down there, so that is no result. Every barrier, place, length and energy here, but the perfect crystal's, comes from structures that the learned potential relaxed and DFT didn't. Fixed settings of the search for hops, unless a run says otherwise: BFGS relaxes the defect's forms to 0.015 eV/Å or for 150 steps, whichever comes first. A band starts with 5 to 9 images between its ends, and has springs of 1 eV/Å² and the improved tangent. FIRE moves it to 0.3 eV/Å or for 25 steps, and then, with its top image climbing and looser limits for the others, to 0.04 eV/Å or for 80 steps. A band that passes a resting place is split there. A top image that hasn't settled is then moved on its own, by BFGS. A hop is given up if its ends relax to other places, if over 0.12 eV/Å is left on its top image, or if an atom jumps over 2.2 Å between images. In a larger cell BFGS relaxes each form and saddle to 0.01 eV/Å or for 110 steps, with a saddle kept from moving along its band. Any band still running 120 minutes into the search is stopped, and so is any relaxation at 180 minutes. Within one search, any second potential only recalculates the energies, with no atom moved, and its figures aren't given here."]}, "run_times": {"this_calculation": ["The learned potential PET-MAD, relaxations and nudged elastic bands for a vacancy's hops (83 atoms, at least 9 paths, minima and saddles relaxed again with 167 atoms): 11 min on 16 vCPUs (Intel Xeon).", "The learned potential PET-OMat, relaxations and nudged elastic bands for a vacancy's hops (83 atoms, at least 10 paths, minima and saddles relaxed again with 167 atoms): 9.9 min on 16 vCPUs (AMD EPYC).", "Together these used 5.5 vCPU-hours."]}}